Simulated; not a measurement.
{"fragment": "Si2H6", "formula": "Si2H6", "covered_by": "PF3*, 3 in the cell, or 3.1 a nm²", "face": "CsCl-type RuSi(110)", "about": "Part of a network of reactions for the thermal atomic layer deposition of RuSi on itself. The slab was cut from the crystal at rev-vdW-DF2's lattice (a = 2.931 Å), and is 6.3 Å thick, with its lowest 50% of atoms held and Ru and Si outermost. In rev-vdW-DF2 it had the lowest surface energy of 8 endings of 5 low-index faces that aren't polar, each in its smallest cell, at chemical potentials midway between those of the film's equilibria with its two neighbouring solids. In rev-vdW-DF2's tests of this slab with Cl, CO and an adatom, a finer k-mesh than the energies' moved an energy of adsorption by up to 0.03 eV (1.5%), a wider cell (where the site was the same) by 0.02 eV (1.1%), and more held layers by 0.04 eV (2.2%), where the percentages are of those energies' mean size. The film is taken to be this form of the crystal, though it may grow in another, or be amorphous.", "method": "Plane-wave PAW DFT in our DFT code. rev-vdW-DF2 made the structures and vibrations, from starts that learned potentials proposed, and r²SCAN+rVV10, optB88-vdW and RPBE are single points on those structures. optB88-vdW is close kin to rev-vdW-DF2, so their agreement shows little. RPBE has no dispersion, so it binds large fragments too weakly, to the slab and to each other. A star marks what is adsorbed. Energies are electronic, with no zero-point energy unless they say so. PET-MAD ran with D3 dispersion. The slab is Ru32Si32, with its lowest 32 atoms held, in a cell of 0.97 nm² by 22.5 Å, with a dipole correction. Its k-mesh is 2×2 shifted for structures and 3×3 for energies, which are extrapolated from a Gaussian smearing of 0.2 eV. Each energy had a search for lower electronic states. rev-vdW-DF2's also tested for a magnet, and the other methods have spin only where it found one. In a bond or a structure the slab's atoms are marked (s) and the layer's (l), and z is from the slab's highest atom under the layer alone. Atoms count as bonded within 1.22 times the sum of their covalent radii plus 0.1 Å, and hollows of different stacking aren't told apart. Wavenumbers are with the slab held still, so by the reduced mass the stretch of a bond to one of its atoms is too low, by up to about half where that atom is much the lighter. The layer is held still too, so the stretch of a heavy atom's bond to one of its light atoms can be several times too low. The layer's copies are spectators, and whatever the equation names is added to them. Every structure has that same count, which stay whole on the slab but are arranged anew, and its energy is taken against the layer alone, as its own search arranged it, which needn't be the lowest way. What is added can squeeze the spectators into the rest of a small cell, which can cost more than on a wide face at this coverage. Only a metal atom that is added, bare or in a complex, may bond to spectators, and not if one of its ligands is their like. Any other bond to one counts as another species, and so as another step. Whether such a layer would form, or last at a process's temperature, isn't tested here.", "the_layer_alone_in_rev-vdW-DF2": {"copies_by_their_bonds": {"P to 1 Ru": 3}}, "known_errors": ["Against 9 binding energies of H, O and small molecules on Ru, Rh and Ir, derived from measurements, the mean absolute error was 0.33 eV (29% of the mean size) in rev-vdW-DF2, 0.49 (43%) in r²SCAN+rVV10, 0.33 (29%) in optB88-vdW and 0.29 (25%) in RPBE. In rev-vdW-DF2, all of them were too strong. RPBE's error is mostly that of NH₃ and two alkanes, which it binds too weakly or not at all. In rev-vdW-DF2, 7 differences between them of over 0.2 eV (0.61 on average) were 25% off, and 100% had the right sign. So rev-vdW-DF2 missed our pass mark (0.2 eV and 25%, with differences under 50% off and 85% right in sign). Trends between faces are barely tested. No measured case had a halogen, a precursor or a large ligand, or was on Mo or a compound.", "That check is of clean faces. Among spectators only two values were checked, water's binding among O on Ru and CO's barrier to burning among O on Rh (with 0.44 of a layer, against the measured 0.5), and the mean absolute error was 0.18 eV (20% of the mean size) in rev-vdW-DF2, 0.33 (37%) in r²SCAN+rVV10, 0.18 (21%) in optB88-vdW and 0.27 (30%) in RPBE. These are too few for a pass.", "A lower arrangement may exist. A fragment that is no step's reactant has seldom had such a start.", "Of 161 random states and tops on covered faces, a search twice as long from another seed found one lower by over 0.1 eV for 29 (18%), by 1.12 eV at most, and only a higher one for 25. It found one for 1 of the 2 that had none.", "In 14 random cases with no spin in the narrower cells, VASP's r²SCAN+rVV10 gave the saddles' heights over their two ends within 0.008 eV of this program's on average (1.0% of their mean size), and 0.04 eV at worst."], "search": "The learned potential PET-MAD relaxed 56 starts, and then 32 changes to the lowest. The starts brought the free molecule down onto the layer or into a hole in it, or took its poses from the clean face, so a lower form may lie behind a barrier. Some were set aside, as it broke up (23 starts). Another learned potential relaxed the lowest again. DFT relaxed 5 of the proposed structures.", "reaction": "Si2H6(g) → Si2H6*", "its_energy_eV": {"covered": {"rev-vdW-DF2": -2.21, "r²SCAN+rVV10": -2.56, "optB88-vdW": -1.98, "RPBE": -0.58, "range": "1.98 eV, 108% of their mean size (0.58 eV without RPBE)", "signs": "agree"}}, "entrance": "PET-MAD pressed the molecule through the layer onto the slab and lifted it off in several ways, and DFT relaxed only the highest point of the lowest one or two, with the height of its centre held and springs that keep its bonds from stretching far, which can raise it. A point whose layer then moved by over 0.8 Å is passed over, so the easiest way in may be lower. It lay 4.2 Å from the slab, and at -0.22 eV against the free molecule in rev-vdW-DF2. So no clear barrier over the gas was seen, but the potential may hide one further in. The layer moved by up to 0.5 Å in that relaxation, so a point further in may lie higher.", "in_rev-vdW-DF2": {"bonded": "Si to 2 Ru and 1 Si; H to 1 Ru (×2); Si to 2 Ru", "bonded_on_the_clean_face": "Si to 2 Ru (×2); H to 1 Ru (×2)", "bonds_to_the_slab_Å": {"Si1–Ru(s)": [2.41, 2.59], "Si1–Si(s)": [2.83], "H3–Ru(s)": [1.73], "Si5–Ru(s)": [2.42, 2.53], "H7–Ru(s)": [1.73]}, "own_bonds_Å": {"Si1–H2": 1.5, "Si1–H3": 1.66, "Si1–H4": 1.5, "Si1–Si5": 2.82, "Si5–H6": 1.5, "Si5–H7": 1.68, "Si5–H8": 1.49}, "bader_charge_e": 0.39, "bader_charges_e": {"Si1": 1.92, "H2": -0.61, "H3": -0.46, "H4": -0.64, "Si5": 1.89, "H6": -0.62, "H7": -0.45, "H8": -0.64}, "work_function_eV": {"the_layer_alone": 5.3, "with_it": 5.15}, "wavenumbers_cm-1": "130 141 172 240 298 305 328 336 520 523 609 638 663 683 930 956 1270 1322 1580 1609 2111 2120 2142 2176", "to_the_nearest_spectators_Å": ["H3–F(l) 2.30", "H8–P(l) 3.12", "Si1–F(l) 3.60"], "structure_Å": "Si1 0.00 0.00 1.96; H2 -0.91 0.52 3.02; H3 0.59 1.51 1.59; H4 1.16 -0.63 2.66; Si5 -1.84 -2.14 1.94; H6 -0.88 -2.76 2.90; H7 -2.50 -3.64 1.56; H8 -2.91 -1.53 2.78; Si(s) 1.56 -1.17 -0.09; Ru(s) 0.65 1.38 -0.14; Ru(s) -0.92 -1.03 -0.02; Ru(s) -2.68 -3.34 -0.13; F(l) 1.84 2.69 3.12; P(l) -4.71 0.95 2.18; F(l) -1.45 3.12 3.01"}, "doubts": ["Some of these results are doubtful; see the notes after them."], "notes_on_the_results": {"doubts": ["On PET-MAD 23 of 56 starts of Si2H6* broke up, so it may split where it reaches the slab, as most of those starts put it in a ready hole in the layer. Its state is only the lowest that stayed whole.", "On PET-MAD 32 of 40 starts of Si2H6* on the clean face broke up, so it may split as it lands. Its state is only the lowest that stayed whole."]}, "run_times": ["a search for a fragment's layers with the learned potential PET-MAD (96 atoms): 1,677 s on 16 vCPUs (AMD EPYC).", "anneals by molecular dynamics, and relaxations with a learned potential, and not DFT (76 atoms): 158 s on one shared H100.", "relaxations with a learned potential, and not DFT, 2 runs (76 to 84 atoms): 2 s each on one shared H100.", "rev-vdW-DF2 relaxation of a slab in our DFT code, 10 runs (76 to 84 atoms): 42 to 119 s each on 16 vCPUs (AMD EPYC, Intel Xeon).", "rev-vdW-DF2 single point on a slab in our DFT code, with a search for lower electronic states, 7 runs (76 to 84 atoms): 17 to 528 s each on 16 vCPUs (AMD EPYC, Intel Xeon).", "a search for a fragment's poses with the learned potential PET-MAD (72 atoms): 243 s on 16 vCPUs (AMD EPYC).", "a search for a fragment's poses among spectators with the learned potential PET-MAD (84 atoms): 584 s on 16 vCPUs (Intel Xeon).", "r²SCAN+rVV10 single point on a slab in our DFT code, with a search for lower electronic states, 4 runs (76 to 84 atoms): 113 to 248 s each on 16 vCPUs (AMD EPYC, Intel Xeon).", "optB88-vdW single point on a slab in our DFT code, with a search for lower electronic states, 4 runs (76 to 84 atoms): 41 to 138 s each on 16 vCPUs (AMD EPYC, Intel Xeon).", "RPBE single point on a slab in our DFT code, with a search for lower electronic states, 4 runs (76 to 84 atoms): 23 to 33 s each on 16 vCPUs (AMD EPYC).", "rev-vdW-DF2 force constants of an adsorbate by finite differences in our DFT code, 2 runs (84 atoms): 209 to 520 s each on 16 vCPUs (AMD EPYC, Intel Xeon).", "rev-vdW-DF2 relaxation with a molecule's height held in our DFT code, with the learned potential PET-MAD choosing the steps, 2 runs (84 atoms): 146 to 187 s each on 16 vCPUs (AMD EPYC, Intel Xeon)."]}